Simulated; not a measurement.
{"material": "amorphous Al₀.₈Mg₀.₂O₁.₄ on monolayer MoSe₂", "family": "amorphous insulators on monolayer channels", "design": {"channel": "MoSe2", "host": "Al", "guest": "Mg", "share": 0.2, "nitrogen": 0}, "what": "one periodic stack of amorphous Al₀.₈Mg₀.₂O₁.₄ and monolayer MoSe₂, with two interfaces", "formula": "Al48Mg12Mo12H8O88Se24", "method": "A stack is periodic, with one perfect trigonal prismatic sheet of 12 formula units between the two faces of a film of the insulator. The film was melted and quenched alone by the learned potential PET-MAD, with every mass set to 25 u, and four hydrogens on each face, which extra anions balance (two H₂O in an oxide). Restraints kept it within 21 Å, the anions apart, and each hydrogen on an anion near its face. That potential, with D3's dispersion, laid the sheet on the film and set the stack's height. Then r²SCAN+rVV10 relaxed its atoms for up to about eight steps at Γ, and r²SCAN at one other k-point lined up the sheet and the film's middle by the potentials at their atoms. The insulator's edges are medians over 6 cells of the glass alone, which PET-MAD quenched and r²SCAN relaxed. They are from PBE0 with 1/ε∞ of exact exchange, in one snapshot of PET-MAD's zero-point and 300 K vibrations. The sheet is cut from the 2H crystal, as r²SCAN+rVV10 relaxes that. Its edges are the free sheet's in HSE06, each moved as spin–orbit coupling moves r²SCAN's. The code is our DFT code, but for the crystal, the spin–orbit shifts and the glass's ε∞, which are VASP's.", "check_against_measurements": {"summary": "This method failed its check, against 20 barriers for holes by photoemission on MoS₂ and WS₂ of one or more layers. A change of insulator was 1.31 eV off (root mean square), where 0.5 was allowed and predicting no change gives 1.28. The values were 1.0 eV off, and the worst, one each of TiO₂ and ZnO, 2.5 eV. Three changes of channel on silica were 0.95 eV off, against 0.57. Six conduction edges by internal photoemission were from 0.4 eV too low to 1.4 eV too high. These figures are from before hydrogen was tethered to the anions in the melt. The channel's gap, which the barrier for electrons subtracts, is unchecked, as are the density, the permittivity and the bonds.", "properties": {}}, "caveats": ["The barriers rest on the dipoles of the film's faces, which the potential and the assumed amount of hydrogen set, and the standard errors leave that out. The potential feels no long-range field, and nothing keeps a film unpolarised. So a stack's barriers are for the film's middle, between faces whose own can differ by 2 eV. An insulator that is grown on a sheet may meet it quite differently, and its screening of the sheet's gap isn't included.", "A stack has a gap if r²SCAN gives it over 0.3 eV at its one k-point. The others are averaged in, and the mean is unsound if they are the majority.", "By our own rule, a cell is partly crystallised if its cations' strongest Bragg peak is over half a perfect crystal's. Glassy ones have 0.15 to 0.4 of it, and some lie between.", "The hybrid's gaps of these glasses can miss those of real films by about 2 eV either way. Silica's is 9.9 eV against a measured 8.9 (Afanas'ev and Stesmans, 2000).", "The quick quench leaves defects in some films, such as molecules of water, or silicon with under four anions."], "this_stack": {"electron_barrier_ev": 1.424, "hole_barrier_ev": 3.759, "r2scan_gap_at_one_k_point_ev": 2.002}, "mean_of_all_stacks": {"electron_barrier_ev": 2.07, "hole_barrier_ev": 3.113, "percent_with_a_gap": 100.0}, "partly_crystallised": false, "strongest_bragg_peak_of_the_cations": 0.196, "closest_pair_across_without_hydrogen": {"atoms": "Se–O", "angstrom": 3.09}, "hydrogens_on_no_anion": 0, "oxygens_with_two_or_more_hydrogens": 1, "quench_ps": 15.0, "structure_from_learned_potential": {"lattice_angstrom": [[11.46, 0.0, 0.0], [-5.73, 9.924, 0.0], [0.0, 0.0, 25.924]], "sites_fractional": [["Mo", 0.1539, 0.6617, 0.0597], ["Se", 0.8235, 0.3311, 0.9961], ["Se", 0.8212, 0.3318, 0.1219], ["Mo", 0.3229, 0.9975, 0.0595], ["Se", 0.9895, 0.6638, 0.9951], ["Se", 0.9882, 0.663, 0.1236], ["Mo", 0.1563, 0.1635, 0.0596], ["Se", 0.8226, 0.83, 0.996], ["Se", 0.8222, 0.8293, 0.1236], ["Mo", 0.3223, 0.4966, 0.0598], ["Se", 0.9889, 0.1629, 0.9959], ["Se", 0.9896, 0.1632, 0.1232], ["Mo", 0.4908, 0.8301, 0.0603], ["Se", 0.1553, 0.4963, 0.9954], ["Se", 0.1551, 0.4965, 0.1237], ["Mo", 0.4894, 0.3303, 0.0594], ["Se", 0.1559, 0.9965, 0.9957], ["Se", 0.1562, 0.9966, 0.1233], ["Mo", 0.6556, 0.6631, 0.0597], ["Se", 0.3223, 0.3304, 0.9958], ["Se", 0.3229, 0.3301, 0.1233], ["Mo", 0.8221, 0.9962, 0.06], ["Se", 0.4889, 0.6634, 0.9961], ["Se", 0.4892, 0.6629, 0.1238], ["Mo", 0.6552, 0.1628, 0.0595], ["Se", 0.3224, 0.828, 0.9973], ["Se", 0.3222, 0.8299, 0.1227], ["Mo", 0.8218, 0.4983, 0.0589], ["Se", 0.4895, 0.1637, 0.9956], ["Se", 0.4893, 0.1637, 0.1234], ["Mo", 0.9891, 0.8297, 0.0596], ["Se", 0.6551, 0.4971, 0.9952], ["Se", 0.6556, 0.4965, 0.1233], ["Mo", 0.9894, 0.3301, 0.0595], ["Se", 0.6559, 0.9953, 0.9963], ["Se", 0.6562, 0.9979, 0.1241], ["O", 0.1416, 0.1428, 0.3602], ["O", 0.5274, 0.1989, 0.3465], ["O", 0.6166, 0.2135, 0.2403], ["Al", 0.1236, 0.7315, 0.6222], ["O", 0.0378, 0.1096, 0.7572], ["Al", 0.0129, 0.4608, 0.442], ["O", 0.3445, 0.3525, 0.3789], ["O", 0.7626, 0.4036, 0.6499], ["O", 0.4494, 0.1408, 0.7946], ["Al", 0.8654, 0.4842, 0.5941], ["O", 0.0139, 0.5831, 0.3984], ["O", 0.8792, 0.0488, 0.3811], ["O", 0.0804, 0.0884, 0.4658], ["O", 0.4399, 0.6236, 0.6346], ["O", 0.2947, 0.8171, 0.2384], ["Al", 0.5475, 0.2038, 0.415], ["Al", 0.7447, 0.7946, 0.5129], ["O", 0.2813, 0.4826, 0.3207], ["Al", 0.2353, 0.848, 0.8522], ["O", 0.9675, 0.9741, 0.67], ["O", 0.9205, 0.4207, 0.8698], ["O", 0.1021, 0.8134, 0.4756], ["O", 0.7468, 0.1658, 0.6177], ["O", 0.7931, 0.845, 0.4478], ["O", 0.2144, 0.9442, 0.3176], ["O", 0.7789, 0.0344, 0.7149], ["O", 0.6027, 0.6859, 0.723], ["Al", 0.6194, 0.5047, 0.565], ["O", 0.8515, 0.362, 0.4711], ["Mg", 0.0957, 0.5037, 0.7197], ["O", 0.595, 0.2509, 0.4878], ["Al", 0.7195, 0.1822, 0.4869], ["O", 0.0279, 0.7123, 0.2998], ["O", 0.5158, 0.208, 0.5981], ["Al", 0.2782, 0.9358, 0.4624], ["O", 0.3231, 0.868, 0.7902], ["O", 0.59, 0.1332, 0.6979], ["Al", 0.6169, 0.9925, 0.6853], ["O", 0.7097, 0.258, 0.7951], ["O", 0.9807, 0.6546, 0.5783], ["O", 0.6682, 0.1319, 0.422], ["O", 0.2544, 0.7078, 0.3403], ["O", 0.9018, 0.1784, 0.8156], ["Al", 0.6804, 0.5072, 0.3645], ["Al", 0.1727, 0.2687, 0.6112], ["Al", 0.0764, 0.2761, 0.7818], ["Al", 0.107, 0.9528, 0.6905], ["Al", 0.6829, 0.4806, 0.6863], ["O", 0.7034, 0.1616, 0.8897], ["Al", 0.97, 0.7093, 0.4206], ["O", 0.9753, 0.4196, 0.5821], ["Mg", 0.4665, 0.752, 0.5804], ["O", 0.6603, 0.8636, 0.5456], ["Mg", 0.3239, 0.1254, 0.3466], ["Al", 0.6401, 0.2266, 0.639], ["O", 0.2964, 0.5806, 0.7249], ["O", 0.5534, 0.3499, 0.7222], ["Al", 0.0354, 0.8642, 0.3248], ["O", 0.2758, 0.3528, 0.7803], ["O", 0.613, 0.9632, 0.8074], ["Al", 0.7287, 0.0676, 0.3726], ["O", 0.7498, 0.4358, 0.3179], ["Al", 0.9543, 0.9724, 0.4262], ["Al", 0.0537, 0.54, 0.8358], ["Al", 0.9678, 0.7335, 0.5213], ["Al", 0.2309, 0.3034, 0.3206], ["O", 0.1988, 0.4055, 0.5705], ["Al", 0.4395, 0.4731, 0.6324], ["O", 0.0168, 0.8749, 0.394], ["O", 0.8664, 0.6137, 0.4743], ["O", 0.024, 0.8335, 0.7396], ["O", 0.0492, 0.2377, 0.2963], ["O", 0.8077, 0.6202, 0.7169], ["Al", 0.6701, 0.0129, 0.5691], ["O", 0.3893, 0.9561, 0.885], ["Al", 0.5847, 0.2279, 0.7523], ["Al", 0.4844, 0.139, 0.5376], ["Al", 0.96, 0.1309, 0.6967], ["O", 0.8076, 0.8738, 0.7917], ["Al", 0.9257, 0.5574, 0.3324], ["O", 0.3802, 0.6283, 0.4121], ["O", 0.7346, 0.45, 0.5495], ["O", 0.7791, 0.1977, 0.3236], ["O", 0.5871, 0.5945, 0.3608], ["Al", 0.1658, 0.5277, 0.3482], ["O", 0.4403, 0.4189, 0.5684], ["O", 0.8262, 0.1491, 0.5308], ["O", 0.6461, 0.6218, 0.5198], ["O", 0.4385, 0.6763, 0.8105], ["Mg", 0.8047, 0.7982, 0.7151], ["Al", 0.9349, 0.2968, 0.288], ["O", 0.0252, 0.3057, 0.7198], ["O", 0.8864, 0.2762, 0.2242], ["O", 0.3128, 0.0593, 0.5155], ["O", 0.1366, 0.5521, 0.4909], ["O", 0.3425, 0.8237, 0.4524], ["Al", 0.2944, 0.0081, 0.777], ["O", 0.567, 0.9223, 0.6236], ["O", 0.6453, 0.3988, 0.4176], ["Al", 0.6599, 0.2577, 0.3036], ["Mg", 0.3399, 0.2727, 0.7275], ["O", 0.1707, 0.9514, 0.8274], ["O", 0.054, 0.6295, 0.6766], ["Al", 0.3025, 0.519, 0.7866], ["O", 0.491, 0.8466, 0.718], ["Mg", 0.1786, 0.2677, 0.4227], ["Mg", 0.4183, 0.8114, 0.3818], ["O", 0.2558, 0.0704, 0.7215], ["O", 0.3764, 0.6188, 0.5209], ["O", 0.9999, 0.1979, 0.6285], ["Al", 0.2108, 0.7959, 0.2955], ["O", 0.2874, 0.3152, 0.4864], ["O", 0.6203, 0.5454, 0.8324], ["Mg", 0.5501, 0.0839, 0.8437], ["Al", 0.9748, 0.6619, 0.7296], ["O", 0.5708, 0.0486, 0.5271], ["Al", 0.9892, 0.0795, 0.3266], ["Al", 0.9051, 0.2426, 0.5876], ["Mg", 0.0115, 0.9486, 0.7958], ["Mg", 0.6939, 0.7893, 0.3799], ["Al", 0.7825, 0.019, 0.786], ["Al", 0.8235, 0.2688, 0.8422], ["O", 0.1366, 0.4504, 0.8109], ["O", 0.8439, 0.6435, 0.3698], ["Al", 0.7405, 0.4346, 0.4773], ["O", 0.3235, 0.2485, 0.2841], ["Mg", 0.0164, 0.9596, 0.5962], ["Al", 0.2145, 0.1461, 0.5099], ["Al", 0.4119, 0.5237, 0.3703], ["Al", 0.3095, 0.6607, 0.4674], ["O", 0.1033, 0.4048, 0.4036], ["Al", 0.1511, 0.5314, 0.5591], ["O", 0.6079, 0.8974, 0.3647], ["O", 0.3004, 0.331, 0.6596], ["O", 0.9061, 0.8379, 0.5426], ["Al", 0.4586, 0.6842, 0.6977], ["O", 0.0101, 0.4637, 0.3119], ["O", 0.3703, 0.0712, 0.419], ["O", 0.1594, 0.1365, 0.5737], ["O", 0.2333, 0.6884, 0.5909], ["Al", 0.3412, 0.4511, 0.5267], ["O", 0.9378, 0.9259, 0.2991], ["O", 0.1295, 0.8863, 0.6326], ["Al", 0.4554, 0.8314, 0.785], ["Mg", 0.6231, 0.7076, 0.7978], ["O", 0.0117, 0.5732, 0.7736], ["O", 0.6152, 0.5237, 0.6342], ["O", 0.1487, 0.6864, 0.87], ["H", 0.3111, 0.2207, 0.2487], ["H", 0.349, 0.9082, 0.2267], ["H", 0.6906, 0.2187, 0.2206], ["H", 0.9432, 0.2638, 0.2002], ["H", 0.682, 0.5151, 0.822], ["H", 0.5341, 0.4641, 0.8368], ["H", 0.7189, 0.2038, 0.923], ["H", 0.3985, 0.9328, 0.92]]}, "structure_after_r2scan": {"lattice_angstrom": [[11.46, 0.0, 0.0], [-5.73, 9.924, 0.0], [0.0, 0.0, 25.924]], "sites_fractional": [["Mo", 0.061, 0.6824, 0.0603], ["Se", 0.7286, 0.3496, 0.9964], ["Se", 0.7294, 0.3512, 0.1242], ["Mo", 0.2286, 0.0167, 0.0603], ["Se", 0.8952, 0.683, 0.9959], ["Se", 0.8947, 0.6831, 0.1245], ["Mo", 0.0629, 0.1828, 0.0602], ["Se", 0.7284, 0.8498, 0.9962], ["Se", 0.7286, 0.8491, 0.1247], ["Mo", 0.2286, 0.5165, 0.0605], ["Se", 0.8966, 0.1832, 0.9968], ["Se", 0.8965, 0.1822, 0.1243], ["Mo", 0.3937, 0.8483, 0.0612], ["Se", 0.0618, 0.516, 0.9961], ["Se", 0.0621, 0.5168, 0.1246], ["Mo", 0.3953, 0.3497, 0.0603], ["Se", 0.0622, 0.0161, 0.996], ["Se", 0.0619, 0.0161, 0.1246], ["Mo", 0.5613, 0.6833, 0.0604], ["Se", 0.2291, 0.3504, 0.9962], ["Se", 0.2288, 0.3494, 0.1246], ["Mo", 0.7292, 0.0157, 0.0608], ["Se", 0.3944, 0.6831, 0.9963], ["Se", 0.3949, 0.6826, 0.1251], ["Mo", 0.5616, 0.1836, 0.061], ["Se", 0.2273, 0.8488, 0.9966], ["Se", 0.2268, 0.8496, 0.1245], ["Mo", 0.7286, 0.5169, 0.0601], ["Se", 0.3958, 0.1832, 0.9963], ["Se", 0.3947, 0.1832, 0.1249], ["Mo", 0.8952, 0.8496, 0.0602], ["Se", 0.5617, 0.5168, 0.9961], ["Se", 0.5619, 0.5166, 0.1244], ["Mo", 0.8958, 0.3498, 0.0605], ["Se", 0.5613, 0.0158, 0.9983], ["Se", 0.5617, 0.0158, 0.1251], ["O", 0.1622, 0.1411, 0.3576], ["O", 0.5522, 0.1981, 0.3469], ["O", 0.5962, 0.205, 0.2434], ["Al", 0.1468, 0.727, 0.6225], ["O", 0.0585, 0.1021, 0.7561], ["Al", 0.0368, 0.4576, 0.4422], ["O", 0.3678, 0.3473, 0.3782], ["O", 0.7862, 0.3977, 0.6499], ["O", 0.4705, 0.1303, 0.794], ["Al", 0.8887, 0.4791, 0.5939], ["O", 0.038, 0.5806, 0.3992], ["O", 0.901, 0.0446, 0.3796], ["O", 0.103, 0.083, 0.4641], ["O", 0.4636, 0.6182, 0.635], ["O", 0.3143, 0.804, 0.2373], ["Al", 0.5705, 0.2, 0.4148], ["Al", 0.7684, 0.7897, 0.513], ["O", 0.3042, 0.4775, 0.3201], ["Al", 0.2544, 0.84, 0.8529], ["O", 0.9884, 0.9686, 0.6696], ["O", 0.9406, 0.4114, 0.8708], ["O", 0.1246, 0.8104, 0.475], ["O", 0.7704, 0.1612, 0.6161], ["O", 0.8156, 0.8409, 0.4476], ["O", 0.239, 0.9377, 0.3173], ["O", 0.798, 0.026, 0.7145], ["O", 0.6214, 0.6776, 0.7248], ["Al", 0.642, 0.4987, 0.565], ["O", 0.8751, 0.3582, 0.4707], ["Mg", 0.1141, 0.4951, 0.721], ["O", 0.6184, 0.2458, 0.4876], ["Al", 0.7425, 0.1772, 0.4861], ["O", 0.0496, 0.7071, 0.2993], ["O", 0.5392, 0.201, 0.598], ["Al", 0.301, 0.9315, 0.4619], ["O", 0.3405, 0.8588, 0.7902], ["O", 0.614, 0.128, 0.6977], ["Al", 0.6359, 0.9841, 0.6854], ["O", 0.7278, 0.2429, 0.7972], ["O", 0.004, 0.6497, 0.5783], ["O", 0.6926, 0.1285, 0.421], ["O", 0.2775, 0.7029, 0.34], ["O", 0.9232, 0.1699, 0.8158], ["Al", 0.7018, 0.5002, 0.364], ["Al", 0.195, 0.2631, 0.6108], ["Al", 0.096, 0.268, 0.781], ["Al", 0.1275, 0.9476, 0.6908], ["Al", 0.7066, 0.4746, 0.6861], ["O", 0.7239, 0.1483, 0.8894], ["Al", 0.9921, 0.7055, 0.4205], ["O", 0.9983, 0.4142, 0.5818], ["Mg", 0.4906, 0.7469, 0.5804], ["O", 0.6858, 0.8596, 0.5461], ["Mg", 0.3494, 0.1206, 0.3442], ["Al", 0.6643, 0.2206, 0.6386], ["O", 0.3158, 0.5713, 0.7249], ["O", 0.581, 0.3476, 0.7251], ["Al", 0.0604, 0.8619, 0.3232], ["O", 0.2908, 0.3433, 0.7797], ["O", 0.6319, 0.9521, 0.8066], ["Al", 0.7499, 0.0622, 0.3712], ["O", 0.7734, 0.4307, 0.3171], ["Al", 0.9757, 0.9676, 0.4246], ["Al", 0.0706, 0.532, 0.836], ["Al", 0.9918, 0.7291, 0.5211], ["Al", 0.2536, 0.2988, 0.319], ["O", 0.2229, 0.4016, 0.5704], ["Al", 0.4615, 0.4667, 0.6324], ["O", 0.0371, 0.8695, 0.3924], ["O", 0.8895, 0.6098, 0.4744], ["O", 0.0465, 0.8289, 0.7402], ["O", 0.0654, 0.2343, 0.2934], ["O", 0.8316, 0.6177, 0.7144], ["Al", 0.693, 0.0081, 0.5687], ["O", 0.4108, 0.9452, 0.8848], ["Al", 0.6076, 0.2196, 0.753], ["Al", 0.5073, 0.1335, 0.5372], ["Al", 0.9798, 0.1241, 0.6962], ["O", 0.8288, 0.869, 0.7917], ["Al", 0.9485, 0.5537, 0.3332], ["O", 0.4044, 0.6246, 0.4115], ["O", 0.7578, 0.4447, 0.5495], ["O", 0.7948, 0.1863, 0.3202], ["O", 0.609, 0.5885, 0.36], ["Al", 0.1903, 0.5236, 0.3484], ["O", 0.4631, 0.4142, 0.5681], ["O", 0.8498, 0.1445, 0.5294], ["O", 0.6693, 0.6168, 0.5201], ["O", 0.4558, 0.6689, 0.8106], ["Mg", 0.8239, 0.7913, 0.716], ["Al", 0.9538, 0.297, 0.2874], ["O", 0.0423, 0.2972, 0.7195], ["O", 0.8903, 0.3089, 0.2285], ["O", 0.3355, 0.0546, 0.515], ["O", 0.1607, 0.5474, 0.4912], ["O", 0.3645, 0.8185, 0.4525], ["Al", 0.3137, 0.0001, 0.7775], ["O", 0.5885, 0.9179, 0.6232], ["O", 0.668, 0.3951, 0.4179], ["Al", 0.6802, 0.2534, 0.3016], ["Mg", 0.3586, 0.2651, 0.7283], ["O", 0.1924, 0.9458, 0.8284], ["O", 0.0779, 0.6252, 0.6772], ["Al", 0.3215, 0.5105, 0.787], ["O", 0.5083, 0.8381, 0.7174], ["Mg", 0.2018, 0.2626, 0.4217], ["Mg", 0.44, 0.8085, 0.3817], ["O", 0.2771, 0.0639, 0.7219], ["O", 0.4021, 0.6148, 0.5203], ["O", 0.0221, 0.1921, 0.6278], ["Al", 0.2324, 0.7888, 0.2946], ["O", 0.3096, 0.3101, 0.4859], ["O", 0.6574, 0.5456, 0.8249], ["Mg", 0.572, 0.0754, 0.8436], ["Al", 0.9968, 0.6572, 0.7297], ["O", 0.5938, 0.043, 0.5263], ["Al", 0.0096, 0.0766, 0.3238], ["Al", 0.9288, 0.2371, 0.5862], ["Mg", 0.0327, 0.9435, 0.797], ["Mg", 0.7112, 0.7814, 0.3813], ["Al", 0.8025, 0.0123, 0.7857], ["Al", 0.8451, 0.2593, 0.8436], ["O", 0.1542, 0.4438, 0.8096], ["O", 0.865, 0.6358, 0.3703], ["Al", 0.7639, 0.4307, 0.4772], ["O", 0.3353, 0.2331, 0.2818], ["Mg", 0.0388, 0.9543, 0.5961], ["Al", 0.2363, 0.1407, 0.509], ["Al", 0.4341, 0.518, 0.3699], ["Al", 0.3336, 0.6561, 0.4673], ["O", 0.128, 0.4021, 0.4039], ["Al", 0.1735, 0.5263, 0.5595], ["O", 0.6292, 0.8919, 0.3649], ["O", 0.3225, 0.3242, 0.6593], ["O", 0.9295, 0.8329, 0.5425], ["Al", 0.478, 0.6757, 0.6984], ["O", 0.034, 0.4606, 0.314], ["O", 0.3933, 0.0662, 0.4184], ["O", 0.181, 0.1314, 0.5728], ["O", 0.2561, 0.6832, 0.591], ["Al", 0.3648, 0.4465, 0.5262], ["O", 0.9642, 0.9239, 0.2968], ["O", 0.1513, 0.8811, 0.633], ["Al", 0.4727, 0.8227, 0.7845], ["Mg", 0.6436, 0.7058, 0.7999], ["O", 0.027, 0.5645, 0.7739], ["O", 0.6362, 0.515, 0.6344], ["O", 0.1652, 0.6782, 0.8702], ["H", 0.396, 0.2614, 0.2531], ["H", 0.3607, 0.8923, 0.2223], ["H", 0.6535, 0.2126, 0.2152], ["H", 0.9294, 0.3946, 0.2115], ["H", 0.6494, 0.4812, 0.7988], ["H", 0.6803, 0.5191, 0.8569], ["H", 0.7485, 0.1532, 0.925], ["H", 0.4242, 0.9338, 0.9207]]}, "definitions": "The barrier for holes is the channel's valence edge less the insulator's, and that for electrons is the insulator's conduction edge less the channel's. By our own rule, the glass's valence edge passes over one filled level for every 20 anions, which in oxides usually puts it 0.2 to 0.7 eV under the highest, and with nitrogen can put it further. Its conduction edge passes over up to as many empty levels that are spread over fewer than ten atoms.", "run_times": ["r²SCAN and HSE06 on the channel in our DFT code, 2 runs (3 to 12 atoms): 10 to 58 s each on 16 vCPUs (AMD EPYC).", "melt, quench and vibrations of the glass with PET-MAD, 6 runs (120 atoms): 1,024 to 1,135 s each on 4 vCPUs (Intel Xeon).", "r²SCAN relaxation of the glass in our DFT code, 6 runs (120 atoms): 125 to 513 s each on 16 vCPUs (AMD EPYC, Intel Xeon).", "levels of the glass in our DFT code, once with HSE06 and twice with dielectric-dependent PBE0, 6 runs (120 atoms): 179 to 343 s each on 16 vCPUs (AMD EPYC, Intel Xeon).", "melt and quench of the film with PET-MAD, 16 runs (156 atoms): 2,537 to 3,203 s each on 4 vCPUs (AMD EPYC).", "relaxation of the sheet on the film with PET-MAD and D3, 16 runs (192 atoms): 415 to 857 s each on 4 vCPUs (AMD EPYC).", "r²SCAN+rVV10 relaxation of the stack in our DFT code, 16 runs (192 atoms): 64 to 201 s each on 16 vCPUs (AMD EPYC, Intel Xeon)."]}